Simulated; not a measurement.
{"formula": "Mg2C", "space_group": "Fm-3m", "property": "point defect", "of": {"defect": "interstitial Mg"}, "method": {"name": "r²SCAN supercell at one k-point, searched from several starting structures in PBEsol, corrected for its size, and set against HSE06's band edges", "program": "VASP 6.6.1, with our DFT code for the band edges and the permittivity, and pydefect 0.10.1 for the correction", "known_error": "This sort of defect wasn't checked systematically, but donors' levels deeper than 0.1 eV were 0.4 eV from measured ones on average, and anion vacancies' 0.6 eV; formation energies were 0.5 eV off for Schottky and Frenkel pairs, nearly all in halides, and a like calculation of neutral oxygen vacancies was 0.8 eV off."}, "notes": ["Charges from +2 to 0 were calculated, in a supercell of 60 atoms whose images lie 10.1 Å apart. There, at one mean-value k-point, away from Γ, VASP relaxed four defect structures with PBEsol, and then, with r²SCAN, the best at each charge that the defect held. A relaxation stops, often at its first step in the second functional, once it is predicted to gain under 4 meV more in the first or 8 meV in the second, and that gain is counted. One that runs out of steps may have up to 50 meV left. The size correction (after Kumagai and Oba) uses a static permittivity of 15.1.", "Aligned by the mean electrostatic potential, HSE06's valence-band top lies 0.40 eV below r²SCAN's, and its conduction-band bottom 0.11 eV below r²SCAN's, whose gap is 1.11 eV with the supercell's settings. Unless it is said below, a deep level stays put while those edges move, so its depth changes by that edge's shift.", "Only the nearest neighbours are listed, so longer bonds may be left out.", "The remaining notes are on the crystal's structure and ground state.", "The gap in r²SCAN is typically 20 to 30% too narrow, by our tests."], "caution": "Some of these results are doubtful; see the notes after them.", "values": {"host_band_gap_eV": 1.4, "stable_charges": [2, 1, 0], "further_charges_may_be_stable": true, "transition_levels": [{"charges": "+2/+1", "above_valence_band_eV": 1.33, "below_conduction_band_eV": 0.06, "kind": "shallow donor"}, {"charges": "+1/0", "above_valence_band_eV": 1.38, "below_conduction_band_eV": 0.02, "kind": "shallow donor"}], "formation_energy_with_fermi_level_at_valence_band_top_eV": {"+2": 1.39, "+1": 2.72, "0": 4.11}, "formation_energy_with_fermi_level_in_mid_gap_eV": 2.79, "growth_for_these_energies": {"favours_the_defect": "most", "chemical_potentials_from_elements_at_0_K_eV": {"Mg": 0.0}, "in_equilibrium_with": ["the phases into which the crystal would decompose, in its place", "elemental Mg"]}}, "structure": {"cell": {"a": 5.422}, "sites": [["Mg", "8c", 0.25, 0.25, 0.25], ["C", "4a", 0, 0, 0]], "relaxed_in": "r²SCAN", "starting_structure": "a calculated one from the Materials Cloud three-dimensional crystals database, as copied in the data set Massive Atomic Diversity"}, "ground_state": {"method": "r²SCAN", "program": "our DFT code", "energy_above_hull_meV_per_atom": 161, "magnetic_order": "none"}, "notes_on_the_results": {"notes": ["The level (+2/+1) is shallow: no deeper state of its electron was found by a search that began in PBEsol, and a hydrogen-like model with a calculated band mass of 0.27 free-electron masses binds it by roughly 0.065 eV. The level (+1/0) is shallow: no deeper state of its electron was found by a search that began in PBEsol, and a hydrogen-like model with a calculated band mass of 0.27 free-electron masses binds it by roughly 0.016 eV.", "At a charge of +2, it has 8 Mg at 2.52 Å and 6 C at 2.61 Å.", "These energies put the crystal 161 meV per atom above its competing phases of other formulas, so it is taken as level with them, which narrows the chemical potentials' range or fixes them.", "No run was made at a negative charge, since the search stops where PBEsol shows no level of the defect's own for more electrons, so such a state isn't ruled out.", "No growth is in equilibrium with so unstable a crystal. Its own atoms' chemical potentials are on average 0.16 eV higher than those that are used, and one element's may be many times that, which would shift the formation energies, but not the levels."]}, "run_times": {"this_property": ["Our DFT code, r²SCAN single point (3 atoms, 6×6×6 k-mesh): 4 s on 4 vCPUs (AMD EPYC).", "Our DFT code, HSE06 single point with band energies, 2 runs (3 atoms, 7×7×7 k-mesh): 7 s (bands at 1 k-point) and 10 s (bands at 3 k-points) on 16 vCPUs (AMD EPYC).", "Our DFT code, r²SCAN single point with band energies (3 atoms, 432 k-points, bands at 4 k-points): 4 s on 4 vCPUs (AMD EPYC).", "Our DFT code, r²SCAN DFPT Γ-point phonons, permittivity and Born charges with their ground state (3 atoms, 7×7×7 k-mesh, further k-points of its own for the field's response): 9 s on 4 vCPUs (AMD EPYC).", "pydefect, finite-size charge corrections, 4 runs: 2 s each on 4 vCPUs, summing to 8 s.", "Its runs, timed or not, include those on the perfect crystal, and any on an element, but not those behind its hull of competing phases."]}}